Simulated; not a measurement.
{"formula": "K4Br2ClF", "space_group": "Imma", "property": "band gap", "method": {"name": "HSE06, without phonons or spin–orbit coupling, but for the values that name the coupling", "program": "dft"}, "structure": {"cell": {"a": 8.723, "b": 8.748, "c": 12.318}, "sites": [["K", "8h", 0, 0.0307, 0.7461], ["K", "8i", 0.2418, 0.25, 0.5214], ["Br", "4a", 0, 0, 0], ["Br", "4c", 0.25, 0.25, 0.25], ["Cl", "4b", 0, 0, 0.5], ["F", "4d", 0.25, 0.25, 0.75]], "relaxed_in": "r²SCAN+rVV10", "starting_structure": "a calculated one from the Alexandria database"}, "values": {"band_gap_eV": 5.45, "gap_type": "direct", "valence_top_at": "Γ", "conduction_bottom_at": "Γ", "least_direct_gap_eV": 5.45, "band_gap_with_spin_orbit_eV": 5.37}, "ground_state": {"method": "r²SCAN+rVV10", "program": "dft", "energy_above_hull_meV_per_atom": 60, "band_gap_eV": 4.74, "magnetic_order": "none"}, "notes_on_the_results": {"notes": ["The gap with spin–orbit coupling is HSE06's, less the 0.08 eV that the coupling takes from the gap in r²SCAN on this structure."], "on_the_method": {"known_error": "In our tests on ten ionic halides to which it gave 4 to 6 eV, HSE06 was 1.1 to 2.6 eV narrower than the measured band gap."}}, "run_times": {"this_property": ["HSE06 single point with band energies (16 atoms, 16 k-points, bands at 3 k-points): 18 s on 16 vCPUs (Intel Xeon).", "r²SCAN single point, 2 runs (16 atoms): 8 s (3×3×3 k-mesh) and 21 s (108 k-points) on 4 vCPUs (Intel Xeon).", "r²SCAN single point with band energies (16 atoms, 3×3×3 k-mesh, bands at 55 k-points): 14 s on 16 vCPUs (Intel Xeon).", "r²SCAN single point with band energies (16 atoms, 3×3×3 k-mesh, bands at 4 k-points): 10 s on 4 vCPUs (Intel Xeon).", "r²SCAN+SOC single point with band energies (16 atoms, 3×3×3 k-mesh, with a search for the band edges over many further k-points): 21 s on 16 vCPUs (Intel Xeon).", "Together these used 17 vCPU-minutes.", "Of these, the runs added for a study of the band edges with spin–orbit coupling (methods run: r²SCAN, r²SCAN+SOC) used 12 vCPU-minutes.", "A calculation may also rest on runs that weren't added for it."]}}